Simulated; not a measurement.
{"formula": "CH3CeO7S", "space_group": "P4_3", "property": "orbital make-up of the electronic states", "method": {"name": "r²SCAN+U (U = 1 eV on Ce), with Löwdin's projections of the states", "program": "dft", "known_error": "We haven't tested it with a U on an f shell, and without a U another choice of orbitals often changes a share by 10 to 60% of itself, and typically moves a centre by 0.1 eV, or by 0.3 for an early metal's d and 0.7 for a metal's p."}, "notes": ["The DFT code projects the states on free atoms' orbitals, made orthogonal by Löwdin's method, and our own script averages over energy, so counts and shares are approximate.", "A shell's centre is the mean energy of the middle 80% of its filled states, over all its element's atoms, and its marks are the means around their 10% and 90% points. Its count includes its share of the bonds, so a formally empty shell has one too.", "Energies are from the valence-band top, and states are counted down to −12 eV. A shell may have gaps between its marks, so its centre is a mean and needn't be a level. Weight in a distant band can pull a mark far out, and the centre too.", "The U lowers the filled states of the shell that it acts on and raises the empty ones, so these figures depend on its size.", "The shares of the highest filled and the lowest empty state are means over any states that are degenerate with them. Those within 0.3 eV can differ, since a flatter band nearby can outweigh that state.", "Most metals' empty p shells aren't projected on, so their neighbours' counts and shares take in part of that weight.", "The d shell of Ce is wide enough to take in part of the neighbours' states, so its weight in the filled states can be too high.", "These states are calculated without spin–orbit coupling, which would split Ce 4f.", "The remaining notes are on the crystal's structure and ground state.", "In our tests on UO₂, CeO₂ and CeF₃, the gap in r²SCAN+U was about 1 to 3 eV too narrow (against the measured gaps in Chen and Kaltsoyannis, J. Phys. Chem. C 126, 11426, 2022; Lukens et al., Chemical Science, 2023; and Itoh et al., Journal of Luminescence, 2009).", "r²SCAN+U can choose the wrong magnetic order, or give one to a crystal that really has none."], "caution": "Some of these results are doubtful; see the notes after them.", "structure": {"cell": {"a": 6.983, "c": 11.774}, "sites": [["Ce", "4a", 0.11, 0.3594, 0], ["H", "4a", 0.0098, 0.8434, 0.9582], ["H", "4a", 0.1743, 0.5952, 0.7734], ["H", "4a", 0.3745, 0.5373, 0.8188], ["C", "4a", 0.0961, 0.8496, 0.0359], ["S", "4a", 0.2502, 0.3865, 0.3087], ["O", "4a", 0.0117, 0.8538, 0.3239], ["O", "4a", 0.1298, 0.3396, 0.2096], ["O", "4a", 0.1309, 0.4626, 0.4009], ["O", "4a", 0.1403, 0.6968, 0.0856], ["O", "4a", 0.2113, 0.6541, 0.5993], ["O", "4a", 0.2426, 0.5621, 0.8424], ["O", "4a", 0.3943, 0.5345, 0.2767]], "relaxed_in": "r²SCAN+U (U = 1 eV on Ce)", "starting_structure": "a measured one from the Crystallography Open Database"}, "values": {"filled_shells": {"Ce 5d": {"electrons_per_atom": 1.0, "centre_eV": -5.96, "lower_mark_eV": -9.5, "upper_mark_eV": -3.1}, "Ce 4f": {"electrons_per_atom": 1.1, "centre_eV": -0.18, "lower_mark_eV": -3.1, "upper_mark_eV": 0.0}, "H 1s": {"electrons_per_atom": 0.5, "centre_eV": -8.2, "lower_mark_eV": -10.9, "upper_mark_eV": -3.1}, "C 2p": {"electrons_per_atom": 1.9, "centre_eV": -7.9, "lower_mark_eV": -10.9, "upper_mark_eV": -5.8}, "S 3p": {"electrons_per_atom": 1.2, "centre_eV": -8.12, "lower_mark_eV": -8.7, "upper_mark_eV": -6.1}, "O 2p": {"electrons_per_atom": 4.8, "centre_eV": -4.99, "lower_mark_eV": -8.8, "upper_mark_eV": -2.6}}, "shares_within_0.3_eV_of_the_valence_band_top_percent": {"Ce 4f": 98, "O 2p": 2}, "shares_within_0.3_eV_of_the_conduction_band_bottom_percent": {"Ce 4f": 97, "O 2p": 1, "Ce 5d": 1}, "shares_of_the_highest_filled_state_percent": {"Ce 4f": 97, "O 2p": 2}, "shares_of_the_lowest_empty_state_percent": {"Ce 4f": 97, "C 2p": 1, "O 2p": 1, "Ce 5d": 1}, "other_spins_edge_below_the_valence_band_top_eV": 2.12, "other_spins_edge_above_the_conduction_band_bottom_eV": 0.74, "top_and_bottom_have_opposite_spins": false}, "ground_state": {"method": "r²SCAN+U", "program": "dft", "energy_above_hull_meV_per_atom": 42, "magnetic_order": "ferromagnetic", "kind_of_order_is_decided_in_this_method": false}, "notes_on_the_results": {"notes": ["What a shell has below the lowest energy that is counted, as in the 2s bands of N, O and F, is left out, so its count can be short. That limit may run through a band here, so the marks and centres of H 1s and C 2p may depend on it.", "The remaining notes are on the crystal's structure and ground state.", "The magnetic order is undecided, since the lowest states are too close to rank with confidence.", "The electrons with a U may settle in several states, and this is the lowest that a search found in this cell."]}, "run_times": {"this_property": ["r²SCAN+U single point with density of states (52 atoms, 48 k-points, 320-point k-mesh for the density of states, spin-polarised): 5.7 min on 16 vCPUs (AMD EPYC)."]}}